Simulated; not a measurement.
{"material": "amorphous Sc₀.₇Si₀.₃O₁.₆₅ on Ge", "family": "amorphous insulators on silicon, germanium and other cubic channels", "design": {"channel": "Ge", "host": "Sc", "guest": "Si", "share": 0.3, "nitrogen": 0}, "what": "band alignment of amorphous Sc₀.₇Si₀.₃O₁.₆₅ and Ge(001), as the mean of 10 stacks", "method": "A stack is periodic, with two abrupt interfaces on Ge(001), and has no native oxide, interlayer or hydrogen. No fixed charge is added. The insulator has just enough extra anions to take the electrons of the faces' cut bonds. The insulator was melted and quenched between the faces by the learned potential PET-MAD, with every mass set to 25 u, under restraints that keep the channel whole, its back bonds free of anions, the anions apart and the film unpolarised. Then r²SCAN relaxed it for up to about eight steps at one k-point, with the channel's inner planes held, and lined up the two sides by the potentials at their atoms. The insulator's edges are medians over 6 cells of the glass alone, which PET-MAD quenched and r²SCAN relaxed. They are from PBE0 with 1/ε∞ of exact exchange, in one snapshot of PET-MAD's zero-point and 300 K vibrations. The channel's edges are HSE06's at r²SCAN's lattice, with the valence edge raised as spin–orbit coupling raises r²SCAN's. The code is our DFT code, but for the channel's lattice and spin–orbit shift and the glass's ε∞, which are VASP's. VASP is version 6.6.1, in our patched build r9 for the channel, and our patched build r10 for the permittivity. Stacks and cells of the glass are tested by their structures, with limits of our own, and those that fail are left out of the means. A stack fails if no chain of bonds leads through its insulator, if it holds a molecule of N₂, or if it partly crystallised. A cell of the glass fails for either of the last two reasons, and also counts as partly crystallised if neighbouring cations' bond-order vectors q₆ overlap by over 0.5 on average. One with a bond between two anions is also run in r²SCAN on 2×2×2 k-points, and fails unless it has a gap of at least 0.5 eV there. Any that fail several tests are counted under only one. The method's own check against measurements was made without these tests. In 3 of the 6 cells of the glass that count, the conduction edge passes over a different number of empty levels in the snapshot than at rest, so its shift with the vibrations is partly a change of level. PET-MAD gives forces in two ways, as the gradient of its energy and by a quicker direct prediction, which needn't agree with it. The glass alone was quenched with the gradient. The stacks, and the glasses in the method's own check against measurements, were quenched with the direct forces. On average, the middles of the stacks' films are 88% as dense as the glass. In 4 of the 10 stacks that count, the potential bends inside the channel as if that had lost electrons to the film. The optical permittivity is from r²SCAN in VASP.", "check_against_measurements": {"summary": "This method failed its check, against internal photoemission from one group on 12 channels and photoemission from seven groups on silicon. Between channels, a change in the insulator's conduction edge over the channel's valence edge was 0.68 eV off (root mean square), where 0.5 was allowed and predicting no change gives 0.70. A change of insulator was 0.69 eV off for electrons, against 0.64, and 0.87 for holes, against 0.92. Without silica, both were about twice as far off as predicting no change. Against internal photoemission, the conduction edges of insulators other than silica lay 0.5 eV too low on silicon, on average, and 0.5 eV too high on germanium. Barriers for holes were 0.7 eV too high on average, and Al₂O₃'s and HfO₂'s on silicon 0.9 to 2.3 eV too high. Nine of the alloy channels weren't compared, SiGe among them. The channel's gap, which the barrier for electrons subtracts, is unchecked, as are the density, the permittivity and the bonds.", "properties": {}}, "caveats": ["The potential feels no long-range field, and it sets where the ions near the interface end up, and so the interface's dipole. Melting eight pairs again in r²SCAN moved their mean barriers by up to 0.7 eV, and the standard errors leave that out.", "A stack has a gap if r²SCAN gives it over 0.3 eV at its one k-point. The others are averaged in, and the mean is unsound if they are the majority.", "By our own rule, a cell is partly crystallised if its cations' strongest Bragg peak is over half a perfect crystal's. Glassy ones have 0.15 to 0.4 of it, and some lie between.", "The hybrid's gaps of these glasses can miss those of real films by about 2 eV either way. Silica's is 9.9 eV against a measured 8.9 (Afanas'ev and Stesmans, 2000)."], "percent_of_stacks_with_a_gap": 80.0, "channel_gap_ev": 0.618, "values": {"electron_barrier_ev": 3.042, "hole_barrier_ev": 3.026, "insulator_gap_ev": 6.686, "density_g_cm3": 3.206, "optical_permittivity": 3.405}, "standard_errors_of_sampling": {"electron_barrier_ev": 0.148, "hole_barrier_ev": 0.173, "insulator_gap_ev": 0.081, "density_g_cm3": 0.063, "optical_permittivity": 0.069}, "standard_deviation_between_stacks_ev": 0.461, "with_the_glass_edges_from": {"r2scan": {"electron_barrier_ev": 2.054, "hole_barrier_ev": 1.912}, "hse06": {"electron_barrier_ev": 2.633, "hole_barrier_ev": 2.613}, "dielectric_dependent_pbe0_at_rest": {"electron_barrier_ev": 3.171, "hole_barrier_ev": 3.224}}, "tests_of_the_structures": {"stacks": {"calculated": 10, "passed": 10}, "cells_of_the_glass": {"calculated": 6, "passed": 6}}, "definitions": "The barrier for holes is the channel's valence edge less the insulator's, and that for electrons is the insulator's conduction edge less the channel's. By our own rule, the glass's valence edge passes over one filled level for every 20 anions, which in oxides usually puts it 0.2 to 0.7 eV under the highest, and with nitrogen can put it further. Its conduction edge passes over up to as many empty levels that are spread over fewer than ten atoms.", "run_times": ["r²SCAN and HSE06 on the channel's crystal in our DFT code (8 atoms): 44 s on 16 vCPUs (Intel Xeon).", "melt and quench of the insulator on the channel with PET-MAD, 10 runs (239 atoms): 622 to 2,443 s each on 16 vCPUs (AMD EPYC, Intel Xeon).", "r²SCAN relaxation of the stack in our DFT code, 10 runs (239 atoms): 214 to 641 s each on 16 vCPUs (AMD EPYC, Intel Xeon).", "melt, quench and vibrations of the glass with PET-MAD, on its energy's gradient, 6 runs (106 atoms): 4,862 to 5,026 s each on 4 vCPUs (AMD EPYC).", "r²SCAN relaxation of the glass in our DFT code, 6 runs (106 atoms): 108 to 220 s each on 16 vCPUs (AMD EPYC, Intel Xeon).", "levels of the glass in our DFT code, once with HSE06 and twice with dielectric-dependent PBE0, 6 runs (106 atoms): 182 to 493 s each on 16 vCPUs (AMD EPYC, Intel Xeon)."]}